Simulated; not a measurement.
{"formula": "La2MoO6", "space_group": "I4_1/acd", "property": "lattice thermal conductivity", "of": {"temperature_K": 600}, "method": {"name": "the phonons' Boltzmann equation with three-phonon, four-phonon and isotope scattering, and wave-like tunnelling between branches, on forces from r²SCAN", "program": "The DFT code, phono3py 4.13 and FourPhonon 1.3, with our own scripts for the force constants", "known_error": "In our test of r²SCAN near 300 K on 7 crystals with such strongly damped phonons, it was typically a factor of 1.4 from the measured value, and mostly too low."}, "notes": ["The crystal is taken as perfectly ordered, and any mixing of its elements on one kind of site, as in a solid solution, would usually lower the conductivity, and greatly if their masses differ widely.", "The conductivity is a mean over directions, for the perfect lattice as it is at 0 K, whether or not that survives to this temperature.", "The force constants were fitted to the forces in 40 randomly displaced supercells, with Born charges found by perturbation theory with r²SCAN.", "The strongest bonds set the cubic forces' share, which says little of a loosely held atom.", "The carriers' medians are weighted by the heat that each mode carries, and that of the free path needn't be the product of the other two. These medians follow whichever modes still carry the heat, so more scattering can raise them.", "Branches are counted from the lowest at each wavevector.", "The phonons' mesh has 150 wavevectors, and a listed mode's share of the heat is that of all its equivalent wavevectors together. The modes nearest Γ also stand for the longer waves that the mesh misses, so their shares, and those of the lowest frequencies, depend on the mesh.", "Tunnelling between branches is in the conductivity, and is left out of the shares of the heat and of the medians. Tunnelling isn't calculated again for any figure in grains, with one isotope or without four-phonon scattering.", "The grains' walls are taken to scatter every phonon.", "Wavevectors q are in the reciprocal axes of the conventional cell.", "The remaining notes are on the crystal's structure and ground state.", "In a wide-gap oxide of Ti, V, Nb, Ta, Mo or W, the gap in r²SCAN is typically 0 to 15% below the measured edge of absorption, by our tests."], "caution": "Some of these results are doubtful; see the notes after them.", "values": {"conductivity_W_per_m_K": 1.9, "conductivity_by_axis_W_per_m_K": {"a": 2.1, "b": 2.1, "c": 1.5}, "isotopically_pure_conductivity_W_per_m_K": 1.9, "conductivity_in_100_nm_grains_W_per_m_K": 1.8, "lattice_thermal_diffusivity_mm2_per_s": 0.74, "isochoric_heat_capacity_MJ_per_m3_K": 2.57, "heat_carriers": {"median_free_path_nm": 3.2, "median_speed_km_per_s": 2.6, "median_lifetime_ps": 1.7, "percent_of_heat_capacity_that_carries_half_the_heat": 2.2}, "frequency_below_which_heat_is_carried_cm-1": {"50%": 73, "90%": 465}, "percent_of_heat_by_frequency_cm-1": {"0 to 100": 59, "100 to 200": 10, "200 to 300": 6, "300 to 400": 11, "400 to 500": 7, "500 to 600": 1, "600 to 700": 0, "700 to 800": 2, "over 800": 4}, "percent_of_heat_by_branch": {"1": 15, "2": 10, "3": 11, "4": 4, "5": 9, "6": 2, "7 to 108": 49}, "modes_that_carry_the_most_heat": [{"branch": 3, "at": "q = (0, 0, 1/3)", "equivalent_wavevectors": 2, "frequency_cm-1": 20, "speed_km_per_s": 5.7, "lifetime_ps": 59, "percent_of_heat": 6.6}, {"branch": 1, "at": "q = (1/5, 0, 1/3)", "equivalent_wavevectors": 8, "frequency_cm-1": 31, "speed_km_per_s": 2.6, "lifetime_ps": 9.5, "percent_of_heat": 4.4}, {"branch": 5, "at": "q = (1/5, 0, 1/3)", "equivalent_wavevectors": 8, "frequency_cm-1": 59, "speed_km_per_s": 4.0, "lifetime_ps": 3.3, "percent_of_heat": 3.8}, {"branch": 1, "at": "q = (1/5, 0, 0)", "equivalent_wavevectors": 4, "frequency_cm-1": 29, "speed_km_per_s": 2.5, "lifetime_ps": 11, "percent_of_heat": 2.9}, {"branch": 1, "at": "q = (1/5, 0, 2/3)", "equivalent_wavevectors": 8, "frequency_cm-1": 36, "speed_km_per_s": 2.7, "lifetime_ps": 6.4, "percent_of_heat": 2.5}, {"branch": 2, "at": "q = (1/5, 0, 1/3)", "equivalent_wavevectors": 8, "frequency_cm-1": 34, "speed_km_per_s": 2.6, "lifetime_ps": 4.8, "percent_of_heat": 2.3}, {"branch": 3, "at": "q = (1/5, 0, 0)", "equivalent_wavevectors": 4, "frequency_cm-1": 57, "speed_km_per_s": 4.1, "lifetime_ps": 3.1, "percent_of_heat": 2.1}, {"branch": 2, "at": "q = (1/5, 0, 2/3)", "equivalent_wavevectors": 8, "frequency_cm-1": 38, "speed_km_per_s": 2.5, "lifetime_ps": 5.3, "percent_of_heat": 1.7}], "heat_capacity_weighted_anharmonic_linewidth_percent_of_frequency": 6.4, "cubic_forces_at_classical_thermal_displacements_percent_of_harmonic": 20, "four_phonon_percent_of_heat_carrying_phonons_scattering": 12, "tunnelling_percent_of_conductivity": 33}, "structure": {"origin_choice": 2, "cell": {"a": 5.8, "c": 32.116}, "sites": [["La", "16d", 0, 0.25, 0.0385], ["Mo", "8a", 0, 0.25, 0.375], ["O", "16e", 0.2439, 0, 0.25], ["O", "32g", 0.1667, 0.0816, 0.8398]], "relaxed_in": "r²SCAN", "starting_structure": "a calculated one from the Materials Project"}, "ground_state": {"method": "r²SCAN", "program": "dft", "energy_above_hull_meV_per_atom": 0, "magnetic_order": "none"}, "notes_on_the_results": {"notes": ["The conductivity would be 11% higher without four-phonon scattering, and 1% higher in the relaxation-time approximation.", "Our own correction for the longest sound waves, which phono3py's mesh samples poorly, has taken 3% off the conductivity.", "At 600 K its phonons are strongly damped. Heat then also shifts their frequencies, which is left out, and can change the value by a third or more.", "A separate calculation of its harmonic spectrum, by frozen waves, found no imaginary mode at its own wavevectors."]}, "run_times": {"this_property": ["Drawing of randomly displaced supercells: 3 s on 4 vCPUs (Intel Xeon).", "r²SCAN single point, 44 runs: from 9 s (108 atoms, 2 k-points) to 50 s (180 atoms, 3 k-points) on 16 vCPUs, summing to 21 min.", "r²SCAN DFPT permittivity and Born charges with their ground state (36 atoms, 25 k-points, 25-point k-mesh for the density and further k-points of its own for the field's response): 27 s on 16 vCPUs (AMD EPYC).", "phono3py and FourPhonon, phonon Boltzmann transport with three-phonon scattering and randomly sampled four-phonon processes, after a fit of force constants to given forces (36 atoms, 150 three-phonon q-points): 8.9 min on 16 vCPUs (Intel Xeon).", "Together these used 8.1 vCPU-hours."]}}